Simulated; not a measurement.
{"formula": "KZnPO4", "space_group": "Pna2_1", "property": "surface energy and band edges", "of": {"face": "(1 0 0)", "termination": "half a plane of K, with O at 0.28 Å, Zn at 1.70 Å, PO at 1.84 Å, 2 O at 2.04 Å, 2 O at 2.27 Å, PO at 2.47 Å, Zn at 2.61 Å, O at 4.02 Å and 2 K at 4.28 Å beneath it as cut"}, "method": {"name": "r²SCAN on a slab", "program": "dft"}, "notes": ["The cut leaves half of one plane on each side, and a face that ends in a whole plane can have very different values.", "The cut breaks 25.2 K–O (2.70 to 3.54 Å) and 4.2 Zn–O (1.94 Å) bonds per nm², for the two new faces together.", "The slab is bare and stoichiometric. A learned potential (PET-OMat) chose its cut and starting positions, from which r²SCAN relaxed it, with its middle held.", "The remaining notes are on the crystal's structure and ground state.", "A real form can lie above another if it is made at high pressure or temperature. DFT can also misrank two forms, as r²SCAN puts rutile above anatase, and hcp Co above bcc.", "The gap in r²SCAN is typically 20 to 30% too narrow, by our tests."], "caution": "Some of these results are doubtful; see the notes after them.", "values": {"surface_energy_J_per_m2": null, "ionisation_energy_eV": null, "electron_affinity_eV": null}, "structure": {"cell": {"a": 8.513, "b": 8.991, "c": 5.305}, "sites": [["K", "4a", 0.0029, 0.236, 0], ["Zn", "4a", 0.1965, 0.5845, 0.0092], ["P", "4a", 0.2087, 0.4238, 0.506], ["O", "4a", 0.0303, 0.4214, 0.48], ["O", "4a", 0.2178, 0.9366, 0.7398], ["O", "4a", 0.235, 0.7815, 0.1404], ["O", "4a", 0.2375, 0.0592, 0.1637]], "relaxed_in": "r²SCAN", "starting_structure": "a calculated one from the Materials Project", "slab": {"atoms": 84, "thickness_A": 25.5, "surface_cell": {"a": 5.3, "b": 8.99, "gamma": 90.0}}}, "ground_state": {"method": "r²SCAN", "program": "dft", "energy_above_hull_meV_per_atom": 10, "magnetic_order": "none"}, "notes_on_the_results": {"notes": ["More than 3.5 Å below the face, neighbouring atoms move 0.7 Å against each other as the slab relaxes, so it may no longer be a piece of this crystal. So its figures are unreliable, and none is given as a value.", "The remaining notes are on the crystal's structure and ground state.", "The crystal lies 10 meV per atom above another structure of this formula, one from the Materials Project in space group P6_3."], "on_the_method": {"known_error": "None applies, since it gives no value."}}, "run_times": {"this_property": ["The learned potential PET-OMat, first guess at the structure, which DFT may not use (28 atoms): 12 s on 4 vCPUs (Intel Xeon).", "The learned potential PET-OMat, screening and relaxations of candidate slabs, 3 runs (at most 128 atoms): from 4.0 min (1 face) to 17 min (13 faces) on 16 vCPUs (Intel Xeon), summing to 28 min.", "r²SCAN relaxation in a fixed cell, 8 runs (8 k-points, cell with vacuum): from 23 s (56 atoms, 6 steps) to 1.8 min (84 atoms, 8 steps) on 16 vCPUs (AMD EPYC), summing to 7.0 min.", "r²SCAN single point, 9 runs (cell with vacuum): from 10 s (56 atoms, 6 k-points) to 43 s (84 atoms, 12 k-points) on 16 vCPUs (AMD EPYC), summing to 4.2 min.", "r²SCAN single point, 3 runs (28 atoms): from 47 s to 51 s (both of those: 36 k-points) on 4 vCPUs (Intel Xeon), summing to 2.5 min.", "r²SCAN single point with band energies, 4 runs (84 atoms, cell with vacuum): from 68 s (8 k-points, bands at 18 k-points) to 3.2 min (12 k-points, bands at 29 k-points) on 16 vCPUs, summing to 7.5 min.", "r²SCAN single point with band energies (28 atoms, 16 k-points, bands at 1 k-point): 11 s on 4 vCPUs (AMD EPYC).", "HSE06 single point with band energies (28 atoms, 16 k-points, bands at 2 k-points): 61 s on 16 vCPUs (AMD EPYC).", "HSE06 single point (56 atoms, 6 k-points, cell with vacuum): 77 s on 16 vCPUs (AMD EPYC).", "Together these used 13 vCPU-hours.", "These runs were for 4 cuts of its faces together."]}}